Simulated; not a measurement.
{"formula": "MgIrSn", "space_group": "P4/nmm", "property": "Mössbauer parameters", "of": {"nucleus": "119Sn"}, "method": {"name": "r²SCAN", "program": "dft", "known_error": "In our tests its isomer shifts missed 27 measured ones by 0.12 mm/s on average, and its splittings were typically a quarter off, and too large for tin(II)."}, "notes": ["The parameters are for atoms at rest. Velocities are for the γ ray of 23.87 keV. The splitting has the sign of eQVzz, for the excited level's tabulated quadrupole moment Q of −132 mb (Stone, IAEA, INDC(NDS)-0833, 2021).", "The isomer shift is against CaSnO₃ or SnO₂, from the density at the nucleus by a straight line that is fitted to the measured shifts of 27 sites. How well it ranks similar crystals hasn't been tested.", "Spin–orbit coupling is left out, which can move the gradients at and beside Ir and Sn. In our tests it moved some heavy elements' by next to nothing, and Bi's in Bi₂Se₃ by over half."], "caution": "The crystal's structure or ground state is in some doubt; see the notes after the results.", "structure": {"origin_choice": 2, "cell": {"a": 4.294, "c": 6.355}, "sites": [["Mg", "2c", 0.25, 0.25, 0.2716], ["Ir", "2a", 0.75, 0.25, 0], ["Sn", "2c", 0.25, 0.25, 0.7364]], "relaxed_in": "r²SCAN", "starting_structure": "a calculated one from the Alexandria database"}, "values": {"sites": {"Sn": {"isomer_shift_mm_per_s": 1.75, "quadrupole_splitting_mm_per_s": 0.86, "Vzz_1e21_V_per_m2": -10.4, "asymmetry": 0, "Vzz_axis": "along c (towards a neighbouring Mg)"}}}, "ground_state": {"method": "r²SCAN", "program": "dft", "energy_above_hull_meV_per_atom": 17, "magnetic_order": "none"}, "notes_on_the_results": {"notes": ["By Löwdin's projections, Sn's valence shell holds 1.61 s and 3.25 p electrons, of which the p orbital along the axis of Vzz holds 1.19 electrons, and the two across it 1.03 each on average. These counts move charge from anions to cations, so they compare only between sites with like neighbours, and to about 0.03 electron. In our tests an imbalance of under 0.2 electron followed the gradient poorly. In a few test crystals an s electron was worth about +3.6 mm/s of shift, and a p electron −0.4.", "The remaining notes are on the crystal's structure and ground state.", "Another structure of this formula, one from OQMD in space group F-43m, lies 6 meV per atom below the crystal."]}, "run_times": {"this_property": ["r²SCAN single point with electric field gradients (6 atoms, 3,388 k-points): 14 s on 16 vCPUs (Intel Xeon).", "r²SCAN single point with electric field gradients (6 atoms, 1,620 k-points): 41 s on 4 vCPUs (Intel Xeon).", "r²SCAN single point (6 atoms, 720 k-points): 8 s on 4 vCPUs (AMD EPYC).", "Together these used 7.0 vCPU-minutes."]}}